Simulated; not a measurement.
{"material": "amorphous SiO₂/largely crystalline HfO₂ with an oxide layer of 50% Ca and 50% Ga", "family": "dipole layers between amorphous silica and largely crystalline hafnia", "design": {"dopant": "Ca", "codopant": "Ga", "share": 50}, "added_cations_1e14_per_cm2": {"Ca": 3.63, "Ga": 3.63}, "method": "Learned potentials made this structure. NEP89 quenched the two films, and PET-MAD relaxed them, and then, with every mass set to 25 u, melted the middle of the stack at 5000 K, held it at 3200 K for 4.5 ps, cooled it to 1400 K in 9 ps and then to 100 K, and relaxed it. r²SCAN at 500 eV (PAW, Γ point, dipole correction) then relaxed it for up to 12 steps, towards 0.12 eV/Å. Atoms tagged 0 stayed where the potentials put them, and those tagged 2 moved as one body. The undoped stacks' and crystalline oxides' values were calculated beforehand in the DFT code, with the same PAW files. A threshold shift is the vacuum step of a blank, which is the same stack with a layer of HfO₂, less this stack's.", "check_against_measurements": "This method missed its check: for six elements, differences between mean shifts were 0.32 V off, where 0.25 was allowed and predicting no change gives 0.44. That supports a large change's direction, and not its size. The other quantities are unchecked. No measured shift was compared for Ca. No measured shift was compared for Ga.", "limits": "There is no silicon channel, gate metal or fixed charge, and the layer was put at the interface by hand. The potentials have no explicit long-range electrostatics. PET-MAD's energies favour large dipoles more than r²SCAN's do, so it probably exaggerates differences between layers. The slab's free faces can set its gap. The melt's height is fixed by an assumed volume for each oxide, which the added thickness mostly repeats.", "note": "This is one small glass. Its step scatters from glass to glass by 0.6 to 1.2 V, depending on the layer, so only the mean of many is a prediction. A state's shares are as the DFT code divides it among the atoms, and another division would give other shares.", "zero_of_the_shifts": "The blank only adds HfO₂ to HfO₂, which should shift nothing, yet its vacuum step lies 0.26 ± 0.05 V from that of the stack with no layer, for an unknown cause. So the zero of these shifts is unsure by about that much, and those from the blank were mostly more negative than the measured ones.", "threshold_shift_of_all_cells_V": {"mean": -0.454, "standard_error": 0.081, "cells": 127, "mean_from_the_stack_with_no_layer": -0.193}, "r2SCAN": {"vacuum_step_hafnia_less_silica_eV": -1.909, "slab_gap_eV": 3.611, "highest_filled_state_shares": {"O": 0.95, "Si": 0.03, "Hf": 0.0, "Ga": 0.01, "Ca": 0.01}, "lowest_empty_state_shares": {"O": 0.44, "Si": 0.0, "Hf": 0.56, "Ga": 0.0, "Ca": 0.0}, "threshold_shift_V": 0.048, "largest_force_left_eV_per_angstrom": 0.097, "dopants": {"Ca": {"effective_coordination_number": 4.59, "oxygen_bond_angstrom": 2.349, "share_of_its_oxygens_on_Si": 0.47, "share_of_its_oxygens_on_Hf": 0.41}, "Ga": {"effective_coordination_number": 3.9, "oxygen_bond_angstrom": 1.852, "share_of_its_oxygens_on_Si": 0.31, "share_of_its_oxygens_on_Hf": 0.46}}, "Si_O_Si_bridges": 45, "oxygens_on_one_Si": 7, "O_O_bonds": 0}, "structure_from_the_learned_potentials": {"cell_angstrom": [10.5, 10.5, 28.0], "elements": "O O O O Si O Si O O O O O Si O O Si Si Si O Si Si O O O Si O Si O O Si O O O Si O O O O O Si Si O O Si O O O O O Si Si O O O O O O Si Si O Si O O O Si Si O O Si O O Si O Hf Hf O O O O O O O O O O O O Hf O O Hf Hf O O O Hf Hf O O Hf O Hf Hf O Hf Hf Hf Hf O O Hf O Hf O O O O O O O O O O Hf O O O O Hf Hf Hf Hf O O O O Hf O Hf O O Hf O O O O O Ga O O O Ca Ca O Ga Ca O Ca Ga O O Ga", "tags": "010011110010000101000110111100010010000011101100100010111111000110101101212112222211122112221222111211121121112222121111211121222112122222212111111111111111111111", "positions_angstrom": [[7.958, 3.794, 7.372], [6.12, 8.521, 9.784], [5.118, 6.359, 5.072], [9.864, 5.05, 5.822], [2.837, 9.829, 9.214], [0.873, 2.88, 9.582], [3.122, 4.774, 10.615], [5.987, 10.472, 11.494], [9.252, 0.925, 7.524], [0.346, 1.408, 5.391], [2.147, 4.395, 11.824], [6.62, 9.999, 7.386], [1.799, 3.466, 8.335], [5.679, 4.941, 7.161], [5.818, 0.955, 5.213], [0.679, 8.581, 13.328], [1.825, 1.175, 6.068], [5.929, 8.779, 11.399], [1.164, 7.209, 6.279], [4.845, 2.131, 5.764], [5.746, 4.946, 5.528], [6.411, 3.685, 9.409], [6.573, 2.524, 11.581], [1.703, 10.051, 6.074], [1.039, 1.475, 10.467], [4.68, 8.427, 12.27], [7.93, 6.535, 11.653], [6.985, 5.224, 11.488], [5.318, 7.782, 7.402], [0.31, 5.913, 6.853], [3.46, 8.271, 5.727], [2.187, 1.509, 11.843], [8.858, 8.914, 8.553], [5.643, 9.071, 8.335], [2.649, 8.979, 10.619], [2.117, 8.838, 8.152], [7.311, 4.863, 5.064], [4.976, 3.59, 5.012], [1.847, 2.175, 7.356], [2.095, 8.552, 6.554], [9.57, 7.534, 9.142], [10.275, 9.675, 12.514], [7.915, 0.71, 9.816], [9.296, 1.217, 5.894], [10.266, 7.842, 14.437], [3.11, 4.004, 9.162], [4.357, 10.012, 8.653], [9.771, 6.56, 7.879], [8.657, 6.758, 10.238], [6.4, 3.652, 7.845], [5.002, 7.804, 5.802], [8.697, 2.614, 5.318], [0.501, 7.687, 9.854], [8.28, 0.032, 5.345], [10.487, 0.265, 9.762], [8.11, 0.791, 12.576], [2.809, 6.358, 10.341], [9.159, 0.053, 8.893], [7.206, 1.014, 11.213], [1.27, 7.463, 12.294], [6.719, 10.214, 5.749], [3.318, 1.574, 5.49], [5.481, 2.404, 7.274], [10.31, 1.759, 11.71], [9.754, 0.695, 12.754], [8.514, 4.124, 5.876], [2.34, 0.788, 9.562], [6.064, 8.851, 5.124], [6.126, 4.0, 10.928], [7.228, 7.982, 12.037], [1.253, 4.799, 7.586], [1.82, 7.564, 10.767], [6.246, 2.421, 21.164], [7.564, 8.939, 19.08], [7.71, 2.418, 22.557], [8.419, 3.813, 17.852], [10.48, 4.544, 19.349], [0.993, 5.921, 21.168], [0.993, 9.425, 21.164], [0.996, 2.424, 21.174], [8.968, 9.434, 20.966], [3.757, 7.675, 22.923], [5.908, 5.317, 17.161], [5.068, 0.338, 14.672], [1.955, 9.3, 14.025], [6.563, 4.166, 22.986], [3.72, 9.435, 20.968], [5.797, 9.29, 15.732], [6.427, 3.87, 15.078], [3.755, 4.173, 22.934], [5.133, 7.669, 21.458], [7.715, 5.918, 22.556], [6.153, 7.482, 14.988], [1.318, 7.674, 22.976], [8.971, 2.422, 20.975], [5.127, 0.671, 21.456], [4.956, 5.788, 18.763], [10.222, 1.863, 16.765], [5.188, 7.757, 19.379], [10.377, 0.674, 21.459], [4.984, 0.649, 19.363], [4.074, 9.404, 18.658], [0.82, 9.491, 18.601], [6.568, 7.669, 22.982], [1.519, 6.222, 18.901], [6.597, 3.377, 16.892], [7.715, 9.423, 22.553], [3.638, 2.16, 18.812], [2.672, 6.792, 15.309], [3.201, 5.65, 18.052], [2.465, 5.921, 22.553], [6.242, 9.42, 21.168], [2.464, 2.422, 22.562], [9.003, 4.173, 22.93], [0.87, 9.254, 16.693], [1.311, 0.671, 22.985], [0.456, 5.944, 17.291], [7.889, 9.37, 15.213], [10.464, 7.656, 19.329], [7.759, 7.1, 18.701], [9.002, 0.67, 22.931], [0.002, 0.77, 19.374], [5.004, 3.879, 19.341], [9.053, 5.726, 18.01], [6.56, 0.671, 22.982], [2.57, 0.271, 18.641], [3.753, 0.674, 22.93], [1.314, 4.175, 22.988], [10.38, 7.674, 21.454], [10.447, 2.617, 18.608], [8.231, 7.356, 14.636], [10.379, 4.17, 21.462], [3.999, 2.771, 13.876], [8.97, 5.924, 20.97], [9.007, 7.675, 22.924], [3.722, 5.919, 20.97], [2.464, 9.426, 22.552], [3.72, 2.426, 20.976], [5.127, 4.167, 21.461], [6.218, 9.48, 17.703], [6.244, 5.917, 21.171], [8.916, 0.301, 16.203], [3.93, 9.054, 16.6], [4.613, 4.417, 11.213], [1.86, 2.911, 18.381], [9.95, 0.973, 14.38], [8.673, 6.166, 16.08], [2.358, 2.999, 12.95], [8.964, 9.77, 17.959], [2.397, 8.126, 18.846], [1.187, 3.484, 14.366], [4.711, 5.719, 15.161], [0.76, 5.724, 14.988], [4.675, 2.399, 17.006], [3.926, 1.716, 15.394], [6.437, 2.063, 13.902], [2.319, 1.034, 15.689], [3.518, 10.271, 12.637], [2.305, 8.532, 15.729], [7.405, 1.504, 16.216], [8.699, 6.24, 13.034], [0.861, 1.968, 15.287]]}, "structure_after_r2SCAN": {"cell_angstrom": [10.5, 10.5, 28.0], "elements": "O O O O Si O Si O O O O O Si O O Si Si Si O Si Si O O O Si O Si O O Si O O O Si O O O O O Si Si O O Si O O O O O Si Si O O O O O O Si Si O Si O O O Si Si O O Si O O Si O Hf Hf O O O O O O O O O O O O Hf O O Hf Hf O O O Hf Hf O O Hf O Hf Hf O Hf Hf Hf Hf O O Hf O Hf O O O O O O O O O O Hf O O O O Hf Hf Hf Hf O O O O Hf O Hf O O Hf O O O O O Ga O O O Ca Ca O Ga Ca O Ca Ga O O Ga", "tags": "010011110010000101000110111100010010000011101100100010111111000110101101212112222211122112221222111211121121112222121111211121222112122222212111111111111111111111", "positions_angstrom": [[7.958, 3.794, 7.372], [6.14, 8.492, 9.765], [5.118, 6.359, 5.072], [9.864, 5.05, 5.822], [2.834, 9.84, 9.199], [0.87, 2.895, 9.571], [3.15, 4.801, 10.567], [6.019, 10.403, 11.49], [9.252, 0.925, 7.524], [0.346, 1.408, 5.391], [2.179, 4.42, 11.777], [6.62, 9.999, 7.386], [1.799, 3.466, 8.335], [5.679, 4.941, 7.161], [5.818, 0.955, 5.213], [0.696, 8.591, 13.232], [1.825, 1.175, 6.068], [5.945, 8.712, 11.378], [1.164, 7.209, 6.279], [4.845, 2.131, 5.764], [5.746, 4.946, 5.528], [6.432, 3.666, 9.403], [6.532, 2.463, 11.536], [1.703, 10.051, 6.074], [1.046, 1.478, 10.428], [4.674, 8.376, 12.221], [7.974, 6.466, 11.623], [7.051, 5.137, 11.506], [5.318, 7.782, 7.402], [0.31, 5.913, 6.853], [3.46, 8.271, 5.727], [2.198, 1.505, 11.785], [8.858, 8.914, 8.553], [5.643, 9.071, 8.335], [2.636, 8.996, 10.604], [2.117, 8.838, 8.152], [7.311, 4.863, 5.064], [4.976, 3.59, 5.012], [1.847, 2.175, 7.356], [2.095, 8.552, 6.554], [9.565, 7.534, 9.13], [10.296, 9.659, 12.381], [7.907, 0.684, 9.778], [9.296, 1.217, 5.894], [10.278, 7.896, 14.36], [3.126, 3.994, 9.141], [4.357, 10.012, 8.653], [9.771, 6.56, 7.879], [8.644, 6.737, 10.197], [6.4, 3.652, 7.845], [5.002, 7.804, 5.802], [8.697, 2.614, 5.318], [0.494, 7.697, 9.838], [8.28, 0.032, 5.345], [10.498, 0.26, 9.736], [8.141, 0.774, 12.51], [2.824, 6.376, 10.268], [9.167, 0.042, 8.878], [7.201, 0.972, 11.17], [1.281, 7.429, 12.248], [6.719, 10.214, 5.749], [3.318, 1.574, 5.49], [5.481, 2.404, 7.274], [10.326, 1.773, 11.655], [9.784, 0.676, 12.662], [8.514, 4.124, 5.876], [2.338, 0.8, 9.511], [6.064, 8.851, 5.124], [6.137, 3.969, 10.915], [7.228, 7.893, 12.03], [1.253, 4.799, 7.586], [1.827, 7.564, 10.725], [6.269, 2.389, 21.001], [7.589, 8.933, 18.926], [7.733, 2.386, 22.394], [8.466, 3.836, 17.72], [10.538, 4.523, 19.201], [1.015, 5.889, 21.005], [1.016, 9.393, 21.001], [1.018, 2.392, 21.011], [8.991, 9.402, 20.804], [3.78, 7.643, 22.76], [5.948, 5.307, 17.009], [5.107, 0.318, 14.553], [1.978, 9.327, 13.896], [6.586, 4.134, 22.823], [3.743, 9.403, 20.805], [5.825, 9.256, 15.591], [6.489, 3.866, 14.941], [3.778, 4.141, 22.771], [5.156, 7.637, 21.295], [7.738, 5.886, 22.393], [6.192, 7.447, 14.88], [1.341, 7.642, 22.813], [8.994, 2.39, 20.812], [5.15, 0.639, 21.293], [5.015, 5.766, 18.611], [10.268, 1.842, 16.644], [5.216, 7.734, 19.222], [10.4, 0.642, 21.296], [5.024, 0.616, 19.21], [4.097, 9.368, 18.498], [0.849, 9.464, 18.453], [6.591, 7.637, 22.819], [1.578, 6.181, 18.731], [6.66, 3.384, 16.75], [7.738, 9.39, 22.39], [3.698, 2.128, 18.649], [2.686, 6.786, 15.135], [3.271, 5.648, 17.885], [2.488, 5.889, 22.39], [6.265, 9.388, 21.005], [2.486, 2.39, 22.399], [9.026, 4.141, 22.767], [0.915, 9.252, 16.555], [1.334, 0.639, 22.822], [0.532, 5.887, 17.127], [7.902, 9.379, 15.074], [10.49, 7.59, 19.154], [7.784, 7.1, 18.553], [9.025, 0.638, 22.768], [0.029, 0.743, 19.221], [5.039, 3.851, 19.186], [9.127, 5.742, 17.895], [6.583, 0.639, 22.819], [2.609, 0.243, 18.492], [3.776, 0.642, 22.767], [1.337, 4.143, 22.825], [10.403, 7.642, 21.292], [10.5, 2.596, 18.47], [8.26, 7.36, 14.529], [10.402, 4.138, 21.299], [4.051, 2.762, 13.764], [8.993, 5.892, 20.808], [9.03, 7.643, 22.761], [3.745, 5.887, 20.807], [2.487, 9.394, 22.389], [3.743, 2.394, 20.813], [5.15, 4.135, 21.298], [6.247, 9.47, 17.548], [6.267, 5.885, 21.008], [8.959, 0.28, 16.073], [3.959, 9.009, 16.452], [4.642, 4.469, 11.169], [1.912, 2.873, 18.251], [10.014, 0.924, 14.28], [8.719, 6.199, 15.983], [2.405, 2.999, 12.864], [9.007, 9.732, 17.816], [2.425, 8.1, 18.69], [1.237, 3.461, 14.277], [4.724, 5.704, 15.007], [0.777, 5.71, 14.807], [4.741, 2.384, 16.859], [3.973, 1.7, 15.267], [6.507, 2.017, 13.84], [2.378, 1.008, 15.579], [3.571, 10.28, 12.549], [2.335, 8.522, 15.577], [7.475, 1.514, 16.089], [8.801, 6.201, 12.973], [0.916, 1.934, 15.177]]}, "run_times": ["melt and quench of 2 cells with the learned potential PET-MAD, 64 runs (162 atoms): 1,924 to 5,153 s each on 4 vCPUs (AMD EPYC, Intel Xeon).", "r²SCAN relaxation, 127 runs (162 atoms): 104 to 951 s each on 16 vCPUs (AMD EPYC, Intel Xeon).", "HSE06 single point, 4 runs (162 atoms): 453 to 1,264 s each on 16 vCPUs (AMD EPYC, Intel Xeon)."]}